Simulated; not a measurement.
{"formula": "Rb2TmYS4", "space_group": "P2/m", "property": "effective masses", "method": {"name": "r²SCAN+rVV10 without spin–orbit coupling or phonons, as the bare bands' conductivity masses, averaged over each edge's carriers at 300 K", "program": "Our DFT code and BoltzTraP2 26.3.1", "known_error": "We have no test with 4f electrons in the core, and in our tests against HSE06 with spin–orbit coupling, r²SCAN's mean masses were 8% off for the electrons of 12 semiconductors and 13% off for the holes of nine, which were mostly too light."}, "notes": ["A carrier's mass is the harmonic mean over directions.", "The distance to the next band is the least at one k-point, among the states within 0.1 eV of the edge.", "Real 4f levels, which are left out, can lie within the gap, and then take the place of a band edge.", "Spin–orbit coupling splits a degenerate valence top, and can make the holes' density-of-states mass lighter.", "Coordinates of k are in the reciprocal axes of the conventional cell.", "The remaining notes are on the crystal's structure and ground state.", "Tm is calculated as trivalent, with its 4f electrons held in the core, so their moment and levels are left out. Its PAW file is pslibrary's, regenerated with an added f projector that was set by agreement with VASP.", "Tm's empty 4f level may really lie below the conduction band, and narrow the gap.", "The gap in r²SCAN+rVV10 is usually too narrow, unless a real 4f level lies inside it."], "structure": {"cell": {"a": 6.951, "b": 4.012, "c": 7.949, "beta": 106.94}, "sites": [["Rb", "1a", 0, 0, 0], ["Rb", "1e", 0.5, 0.5, 0], ["Tm", "1f", 0, 0.5, 0.5], ["Y", "1g", 0.5, 0, 0.5], ["S", "2m", 0.2271, 0, 0.6919], ["S", "2n", 0.2654, 0.5, 0.3067]], "relaxed_in": "r²SCAN+rVV10", "starting_structure": "a calculated one from the Alexandria database"}, "values": {"electron_mass_mₑ": 0.56, "electron_masses_by_direction_mₑ": {"along b": 0.5, "at 4° from a": 0.52, "at 4° from the normal to the ab plane": 0.69}, "electron_density_of_states_mass_mₑ": 1.2, "effective_density_of_conduction_states_at_300_K_per_cm3": 3.1e+19, "conduction_bottom_at": "zone-boundary point k = (0.5, 0.5, −0.5)", "distance_to_the_next_conduction_band_eV": 0.01, "hole_mass_mₑ": 0.88, "hole_masses_by_direction_mₑ": {"along b": 0.63, "along a": 0.63, "normal to the ab plane": 4.5}, "hole_density_of_states_mass_mₑ": 1.8, "effective_density_of_valence_states_at_300_K_per_cm3": 5.9e+19, "valence_top_at": "Γ", "distance_to_the_next_valence_band_eV": 0.0}, "ground_state": {"method": "r²SCAN+rVV10", "program": "our DFT code", "energy_above_hull_meV_per_atom": 1, "magnetic_order_without_4f_moments": "none"}, "notes_on_the_results": {"notes": ["The conduction band comes within 0.02 eV of its bottom at Γ too.", "Two bands meet at the valence top, to within 5 meV."]}, "run_times": {"this_property": ["Our DFT code, r²SCAN+rVV10 single point with band energies (8 atoms, 48 k-points, bands at 75 k-points): 12 s on 4 vCPUs (Intel Xeon).", "Our DFT code, r²SCAN+rVV10 single point with band energies, 4 runs (8 atoms, 48 k-points): from 7 s (bands at 261 k-points) to 9 s (bands at 279 k-points) on 16 vCPUs (Intel Xeon), summing to 31 s.", "BoltzTraP2, band interpolation and Boltzmann transport (8 atoms, 6 bands, 583 irreducible k-points): 5 s on 4 vCPUs (AMD EPYC).", "Together these used 9.4 vCPU-minutes."]}}